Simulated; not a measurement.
{"about": "The threshold displacement energy is the least kinetic energy that one atom of a crystal has to be given for a defect to be left behind. It decides which ions and electrons damage the crystal in plasma etching, ion implantation and electron microscopy, and it depends strongly on the direction of the kick.", "case": "Si, bonded to 4 Si, in Si (diamond structure), kicked in one direction (random direction 6, along [−0.04 −0.73 1], 35° from pointing at a bonded neighbour)", "series": ["Displacing Si, bonded to 4 Si, in Si (diamond structure), as the kick's direction (indexed in cubic axes) changes", "Displacing an atom A, bonded to 4 A, in crystals A of the diamond structure, with the kick's direction fixed (random direction 6, along [−0.04 −0.73 1], 35° from pointing at a bonded neighbour), as the crystal changes"], "method": "Born–Oppenheimer molecular dynamics in r²SCAN, in VASP (plane waves to 300 eV, the PAW files Si, one mean-value k-point, no spin, and Gaussian smearing of 0.1 eV), in a cell of 144 atoms at the lattice constants of r²SCAN. One atom of the relaxed crystal is given the kick, and our own velocity Verlet integrator moves the atoms on VASP's forces. Friction on the half of the atoms that lie farthest from the kick stands in for the rest of the crystal. A trajectory ends once every atom is back on a site of its own element, though not necessarily its first one, or once the damage has stopped changing. In this crystal the damage was watched for twice as long as in others, and wasn't relaxed, so it's read from the last, warm frame. Its thresholds may therefore be too low. In a test with a classical potential, 2 of the 18 vacancies that this rule found healed when they were relaxed, and one became a bond defect. In this crystal's own trajectories, some damage healed only after 0.6 to 1.2 ps, but all 16 of the thresholds' pairs that were followed to about 3 ps lasted. The kick is raised in strides of 20%, or more while no atom gets far, and the first stride that leaves damage is halved. Where an atom first went over 1.8 bonds and came back, at under two thirds of the threshold, the kicks 9.5% on either side are tried too.", "limits": "The nuclei are classical and start at rest, with no thermal or zero-point motion, which would blur the threshold. The electrons stay in their lowest state without spin, so excited states and doping play no part. The cell as a whole is neutral, though a vacancy and an interstitial in it can take opposite charges. Damage counts as lasting if it's still there at the end, however small the barrier to its healing, so much of it may not survive at room temperature. A stronger kick doesn't always leave more damage, and a narrow window of damage can be missed between the kicks that were tried, or below them.", "tests_of_the_method": "The cell's size, the friction and the rules for ending a trajectory were tested without DFT, on 180 thresholds in eight classical models of Si, diamond, SiC, GaN, CdTe, quartz and MgO, against longer runs in cells of about 4,000 atoms with no friction, and with the damage relaxed in both. Of the thresholds for any damage, 60% were the same and 86% within 20%, but 8% differed by over a factor of 1.5, and those for a vacancy and an interstitial did about as well. In the same models a search in steps of 9.5% found a lower window of damage in a tenth of the cases, a median 30% lower. The PAW files' errors at short range are from two free atoms' energy in r²SCAN, in VASP at 400 eV, less that with all electrons, in PySCF. Of 24 relaxed vacancy–interstitial pairs that were drawn at random (in Al2O3, AlN, GaAs, Ge, MgO, Si3N4, SiC, SiGe, SiO2), and run for 0.5 ps at about 250 K, 24 lasted. ", "lab_check": "In tetrahedral semiconductors this method passed its check against measurements. It sets r²SCAN's least threshold for a vacancy and an interstitial, over 10 to 16 directions, against one study's least threshold for each atom, as measured by irradiation with electrons: Si in Si, 10.4 against 12.9 eV (−19%, Loferski and Rappaport, Phys. Rev. 111, 432 (1958)); Ge in Ge, 9.52 against 14.5 eV (−34%, Loferski and Rappaport, Phys. Rev. 111, 432 (1958)); C in diamond, 31.1 against 35 eV (−11%, Phys. Rev. B 14, 3690 (1976)); C in SiC (3C), 18 against 21 eV (−14%, Limoge, C. R. Physique 9, 370 (2008)); As in GaAs, 10.4 against 10 eV (+4%, Barry et al., IEEE Trans. Nucl. Sci. 37, 1726 (1990)); P in InP, 10.4 against 8 eV (+30%, Massarani and Bourgoin, Phys. Rev. B 34, 2470 (1986)); Ga in GaN, 23.7 against 19 eV (+25%, IEEE Trans. Nucl. Sci. (2002)). The median error is 19%, against a pass mark of 25%. Of the 13 pairs whose measured values differ by a factor of 1.5 or more, 11 are in the right order, against a mark of 80%, and the error in their log ratios is 32% of those ratios' size, against a mark of 50%. Our rule for an empty site was changed after InP's first results had been seen. That is 7 of the 14 atoms that were planned, and the rest were left out for their cost and their little use in chips. Indium in InP wasn't among them, as its two measurements disagree (3 to 4 eV, and 6.7), but our 10.4 eV is at least 55% over both, and with 6.7 the pairs' order would just miss its mark. Our damage may be among any element and has to last only a picosecond or less, whereas a measurement is put down to one element, and sees only defects that last far longer.", "crystal_in_r²SCAN": {"name": "Si (diamond structure)", "axes_in_which_directions_are_indexed_Å": {"a": [5.44, 0.0, 0.0], "b": [0.0, 5.44, 0.0], "c": [0.0, 0.0, 5.44]}, "volume_per_atom_Å³": 20.12, "masses_Da": {"Si": 28.08}, "shortest_distance_between_the_supercell's_images_Å": 15.9, "the_struck_atom's_bonds_Å": {"Si": [2.36, 2.36, 2.36, 2.36]}, "the_struck_atom's_Bader_charge": 0.0, "mean_Bader_charges": {"Si": 0.0}}, "direction": {"name": "random direction 6, along [−0.04 −0.73 1], 35° from pointing at a bonded neighbour", "unit_vector": [-0.028, -0.59, 0.807], "atoms_near_its_line": [{"element": "Si", "ahead_Å": 0.26, "aside_Å": 2.34}, {"element": "Si", "ahead_Å": 1.94, "aside_Å": 1.34}, {"element": "Si", "ahead_Å": 3.8, "aside_Å": 0.6}, {"element": "Si", "ahead_Å": 4.06, "aside_Å": 1.97}]}, "threshold_displacement_energy_in_r²SCAN": {"for_any_lasting_damage": {"eV": 26.0, "between_eV": [24.8, 27.1]}, "for_a_vacancy_and_an_interstitial": {"eV": 26.0, "between_eV": [24.8, 27.1]}, "about": "Each is the middle of the two kicks that it lies between. The second needs an empty site: one that is left over when as many sites as possible are each given an atom of their own, within 0.8 of their shortest bond, or 0.65 for an atom of another element that has a nearer site. Since this crystal's frames are warm, the atom that started on a site also fills it from within a whole bond, if it's on no other site. The second is usually sought up to three times the first, or 153 eV. The first also counts switched bonds and swapped atoms. Either counts damage among any of the crystal's elements, and not only the struck one."}, "kicks_tried_in_r²SCAN": [{"kick_eV": 6.91, "outcome": "no damage: the crystal healed", "farthest_move_of_the_struck_atom_Å": 1.63, "most_kinetic_energy_of_another_atom_eV": 2.7, "fs": 229, "steps": 63, "drift_in_energy_as_percent_of_the_kick": -0.1}, {"kick_eV": 8.29, "outcome": "no damage: the crystal healed", "farthest_move_of_the_struck_atom_Å": 2.05, "most_kinetic_energy_of_another_atom_eV": 2.5, "fs": 272, "steps": 77, "drift_in_energy_as_percent_of_the_kick": 0.0}, {"kick_eV": 9.95, "outcome": "no damage: the crystal healed", "farthest_move_of_the_struck_atom_Å": 2.47, "most_kinetic_energy_of_another_atom_eV": 2.6, "fs": 297, "steps": 87, "drift_in_energy_as_percent_of_the_kick": -0.2}, {"kick_eV": 11.9, "outcome": "no damage: the crystal healed", "farthest_move_of_the_struck_atom_Å": 2.8, "most_kinetic_energy_of_another_atom_eV": 3.0, "fs": 303, "steps": 93, "drift_in_energy_as_percent_of_the_kick": -0.2}, {"kick_eV": 14.3, "outcome": "no damage: the crystal healed", "farthest_move_of_the_struck_atom_Å": 3.09, "most_kinetic_energy_of_another_atom_eV": 3.5, "fs": 415, "steps": 128, "drift_in_energy_as_percent_of_the_kick": -0.3}, {"kick_eV": 17.2, "outcome": "no damage: the crystal healed", "farthest_move_of_the_struck_atom_Å": 3.4, "most_kinetic_energy_of_another_atom_eV": 3.9, "fs": 361, "steps": 122, "drift_in_energy_as_percent_of_the_kick": -0.3}, {"kick_eV": 20.6, "outcome": "no damage: the crystal healed, after 3 Si atoms had changed places", "farthest_move_of_the_struck_atom_Å": 5.02, "most_kinetic_energy_of_another_atom_eV": 4.4, "fs": 736, "steps": 179, "drift_in_energy_as_percent_of_the_kick": -0.2}, {"kick_eV": 24.8, "outcome": "no damage: the crystal healed, after 3 Si atoms had changed places", "farthest_move_of_the_struck_atom_Å": 5.14, "most_kinetic_energy_of_another_atom_eV": 5.0, "fs": 432, "steps": 130, "drift_in_energy_as_percent_of_the_kick": -0.1}, {"kick_eV": 27.1, "outcome": "damage (empty sites: 1 Si; atoms between sites or sharing one: 1 Si)", "farthest_move_of_the_struck_atom_Å": 5.07, "most_kinetic_energy_of_another_atom_eV": 5.2, "fs": 683, "steps": 180, "drift_in_energy_as_percent_of_the_kick": -0.4}, {"kick_eV": 29.7, "outcome": "damage with no empty site (atoms between sites or sharing one: 2 Si)", "farthest_move_of_the_struck_atom_Å": 5.11, "most_kinetic_energy_of_another_atom_eV": 5.5, "fs": 1023, "steps": 261, "drift_in_energy_as_percent_of_the_kick": -0.4}], "course_of_the_weakest_damaging_kick_in_r²SCAN": {"kick_eV": 27.1, "columns": ["fs", "the struck atom's distance from its site, Å", "its kinetic energy, eV", "the cell's potential energy, eV"], "rows": [[3.32, 0.45, 25.61, 1.47], [5.03, 0.67, 23.63, 3.38], [7.76, 1.0, 19.51, 6.86], [10.77, 1.33, 16.53, 7.76], [16.13, 1.86, 15.33, 6.36], [24.42, 2.57, 10.09, 11.09], [37.71, 3.23, 3.77, 13.57], [54.8, 3.67, 2.04, 17.65], [84.35, 4.44, 1.07, 22.05]], "highest_potential_energy": {"eV": 23.41, "as_percent_of_the_kick": 86, "fs": 102.3, "the_struck_atom's_distance_from_its_site_Å": 4.85}, "most_kinetic_energy_of_another_atom": {"element": "Si", "eV": 5.21, "fs": 16.1}, "closest_approaches_Å": {"Si–Si": 1.69}, "error_of_the_PAW_files_for_two_free_atoms_that_close_as_percent_of_the_kick": {"Si–Si": -0.2}}, "what_it_leaves_in_r²SCAN": {"kick_eV": 27.1, "the_struck_atom_ends": "on another site of its own element, 4.3 Å from its start", "empty_sites": [{"element": "Si", "from_the_struck_atom's_site_Å": 2.36}], "atoms_out_of_place": 1, "those_atoms": [{"atom": "another Si (number 55)", "moved_Å": 2.81, "nearest_site": "Si", "from_that_site_Å": 2.19, "from_the_nearest_empty_site_or_its_periodic_image_Å": 6.19, "neighbours_Å": [["Si", 2.35], ["Si", 2.41], ["Si", 2.49], ["Si", 2.51], ["Si", 2.68], ["Si", 2.71]]}], "atoms_that_took_a_like_atom's_site": 2}, "energies_by_method": {"about": "Single points in VASP, without spin, on the r²SCAN structures from the kick of 27.1 eV, each less the perfect cell's energy in the same method. They show how far the methods agree on the energies behind the threshold, and aren't thresholds themselves.", "potential_energy_of_its_highest_frame": {"r²SCAN": {"eV": 23.41}, "PBEsol": {"eV": 19.57, "percent_over_r²SCAN": -16.4}, "RPBE": {"eV": 20.96, "percent_over_r²SCAN": -10.5}, "HSE06": {"eV": 23.98, "percent_over_r²SCAN": 2.5}, "with_other_settings": {"r²SCAN on four k-points": {"eV": 23.23, "percent_over_r²SCAN": -0.7}}, "the_methods_agree_on_its_sign": true}}, "projectiles_from_r²SCAN's_threshold_for_any_damage": {"about": "The least energy with which each could hand a free atom of this element 26.0 eV, in one head-on collision. These aren't a real ion's thresholds: it loses energy on its way in and pushes on several atoms at once, but in a compound can hand on more by way of another element's atom.", "ions_eV": {"H": 194.0, "He": 59.5, "B": 32.4, "F": 27.0, "Ar": 26.8, "As": 32.8, "Xe": 44.8}, "electron_keV": 264.0}, "further_tests": ["When the r²SCAN trajectory of the kick of 27.1 eV was followed further, the crystal still had a vacancy after 2.9 ps."], "structures": {"about": "Lengths are in Å, positions are Cartesian, and atoms are counted from 0.", "primitive_cell": {"symbols": ["Si", "Si"], "cell": [[0.0, 2.72, 2.72], [2.72, 0.0, 2.72], [2.72, 2.72, 0.0]], "positions": [[4.0801, 4.0801, 4.0801], [0.0, 0.0, 0.0]]}, "struck_atom_of_the_primitive_cell": 0, "supercell_in_primitive_vectors": [[-5, 2, 2], [-2, 5, -1], [-1, -2, -2]], "struck_atom_of_the_supercell": {"number": 0, "starts_at": [12.24, -17.68, -4.08]}, "supercell_after_the_kick_of_27.1_eV": {"symbols": ["Si", "Si", "Si", "Si", "Si", "Si", "Si", "Si", "Si", "Si", "Si", "Si", "Si", "Si", "Si", "Si", "Si", "Si", "Si", "Si", "Si", "Si", "Si", "Si", "Si", "Si", "Si", "Si", "Si", "Si", "Si", "Si", "Si", "Si", "Si", "Si", "Si", "Si", "Si", "Si", "Si", "Si", "Si", "Si", "Si", "Si", "Si", "Si", "Si", "Si", "Si", "Si", "Si", "Si", "Si", "Si", "Si", "Si", "Si", "Si", "Si", "Si", "Si", "Si", "Si", "Si", "Si", "Si", "Si", "Si", "Si", "Si", "Si", "Si", "Si", "Si", "Si", "Si", "Si", "Si", "Si", "Si", "Si", "Si", "Si", "Si", "Si", "Si", "Si", "Si", "Si", "Si", "Si", "Si", "Si", "Si", "Si", "Si", "Si", "Si", "Si", "Si", "Si", "Si", "Si", "Si", "Si", "Si", "Si", "Si", "Si", "Si", "Si", "Si", "Si", "Si", "Si", "Si", "Si", "Si", "Si", "Si", "Si", "Si", "Si", "Si", "Si", "Si", "Si", "Si", "Si", "Si", "Si", "Si", "Si", "Si", "Si", "Si", "Si", "Si", "Si", "Si", "Si", "Si"], "cell": [[10.8802, -8.1601, -8.1601], [10.8802, -8.1601, 8.1601], [-10.8802, -8.1601, -8.1601]], "positions": [[13.71, -19.06, -0.25], [8.09, -21.77, -8.12], [17.67, -14.91, -1.33], [13.53, -19.07, -5.37], [6.84, -12.3, -9.54], [2.73, -16.38, -13.65], [9.5, -12.22, -6.8], [5.58, -16.34, -10.88], [9.49, -14.87, -4.17], [5.4, -19.01, -8.19], [12.26, -12.24, -4.1], [8.17, -16.3, -8.17], [12.28, -15.01, -1.31], [8.13, -19.0, -5.57], [14.96, -12.16, -1.44], [10.96, -16.41, -5.33], [17.69, -9.53, -1.33], [13.66, -13.65, -5.39], [17.62, -12.21, 1.36], [13.42, -16.51, -2.66], [20.38, -9.43, 1.37], [16.32, -13.59, -2.75], [4.2, -9.48, -9.5], [-0.02, -13.6, -13.68], [6.87, -9.49, -6.8], [2.7, -13.65, -10.95], [9.5, -6.83, -6.88], [5.51, -11.0, -10.9], [6.82, -12.27, -3.98], [2.77, -16.28, -8.19], [9.45, -9.59, -4.04], [5.49, -13.68, -8.09], [12.22, -6.8, -4.23], [8.16, -10.91, -8.18], [9.52, -12.24, -1.31], [5.36, -16.33, -5.49], [12.24, -9.49, -1.4], [8.11, -13.5, -5.47], [15.04, -6.83, -1.38], [10.84, -10.9, -5.42], [12.2, -12.16, 1.42], [8.24, -16.21, -2.8], [14.9, -9.52, 1.31], [10.91, -13.69, -2.69], [17.68, -6.82, 1.4], [13.61, -10.84, -2.77], [17.74, -9.48, 4.01], [13.56, -13.49, -0.03], [1.38, -9.55, -6.8], [-2.72, -13.46, -10.99], [4.05, -6.78, -6.88], [0.72, -9.79, -11.57], [4.1, -9.37, -3.88], [0.12, -13.66, -8.21], [6.76, -6.81, -4.12], [2.78, -10.74, -5.35], [9.58, -4.03, -4.09], [5.5, -8.12, -8.14], [6.77, -9.56, -1.29], [2.76, -13.66, -5.3], [9.54, -6.79, -1.39], [5.59, -10.76, -5.32], [12.28, -4.02, -1.46], [8.17, -8.19, -5.41], [6.87, -12.32, 1.38], [2.71, -16.33, -2.68], [9.5, -9.47, 1.33], [5.42, -13.6, -2.7], [12.25, -6.82, 1.35], [8.12, -10.92, -2.62], [15.09, -4.09, 1.42], [10.84, -8.14, -2.72], [12.24, -9.51, 4.08], [8.18, -13.61, -0.01], [15.02, -6.87, 4.18], [10.86, -10.85, 0.01], [17.68, -6.79, 6.77], [13.6, -10.85, 2.73], [-1.34, -6.82, -6.79], [-5.45, -10.83, -10.89], [1.29, -6.79, -4.0], [-2.54, -10.78, -8.31], [4.0, -4.05, -4.01], [-0.05, -8.1, -8.19], [1.38, -9.52, -1.33], [-2.68, -13.56, -5.48], [4.06, -6.75, -1.3], [-0.1, -10.97, -5.39], [6.75, -4.08, -1.37], [2.65, -8.06, -5.4], [9.82, -1.34, -1.59], [5.3, -5.46, -5.43], [4.08, -9.45, 1.37], [-0.06, -13.64, -2.63], [6.81, -6.73, 1.35], [2.72, -10.89, -2.64], [9.55, -4.17, 1.24], [5.53, -8.06, -2.59], [6.88, -9.55, 4.09], [2.74, -13.6, 0.0], [9.55, -6.73, 4.02], [5.47, -10.91, 0.08], [12.23, -4.08, 4.22], [8.15, -8.15, -0.01], [12.24, -6.81, 6.81], [8.2, -10.88, 2.67], [14.99, -4.05, 6.78], [10.86, -8.18, 2.72], [-1.39, -4.08, -4.09], [-5.43, -8.16, -8.19], [-1.36, -6.76, -1.37], [-5.42, -10.82, -5.48], [1.34, -4.09, -1.33], [-2.71, -8.17, -5.46], [4.06, -1.37, -1.33], [0.01, -5.41, -5.4], [1.35, -6.77, 1.4], [-2.76, -10.89, -2.71], [4.12, -4.06, 1.36], [-0.05, -8.21, -2.67], [6.85, -1.33, 1.33], [2.68, -5.45, -2.68], [3.97, -6.89, 4.17], [-0.03, -10.85, 0.08], [6.83, -4.05, 3.98], [2.67, -8.12, 0.03], [9.49, -1.42, 4.08], [5.43, -5.39, 0.0], [9.46, -4.09, 6.85], [5.5, -8.12, 2.84], [12.28, -4.14, 9.5], [8.16, -8.11, 5.45], [-1.37, -1.4, -1.39], [-5.48, -5.41, -5.42], [1.32, -1.41, 1.36], [-2.7, -5.51, -2.81], [4.14, 1.31, 1.36], [-0.02, -2.74, -2.74], [4.1, -1.32, 4.09], [0.0, -5.46, 0.05], [6.81, 1.31, 4.05], [2.71, -2.74, 0.02], [4.11, 4.07, 4.03], [-0.01, -0.06, -0.05]]}}, "run_times": ["r²SCAN relaxation of the crystal's own cell in VASP (2 atoms): 25 s on 16 vCPUs (AMD EPYC).", "r²SCAN relaxation in VASP (144 atoms): 186 s on 32 vCPUs (AMD EPYC).", "a leg of a r²SCAN trajectory in VASP, 15 runs (144 atoms): 1,049 to 3,657 s each on 32 vCPUs (AMD EPYC, Intel Xeon).", "single points in VASP (r²SCAN, PBEsol, RPBE), 2 runs (144 atoms): 143 to 146 s each on 32 vCPUs (AMD EPYC, Intel Xeon).", "single point in VASP (r²SCAN), 2 runs (144 atoms): 184 to 256 s each on 32 vCPUs (AMD EPYC, Intel Xeon).", "single points in VASP (r²SCAN, HSE06), 2 runs (144 atoms): 1,165 to 1,440 s each on 32 vCPUs (AMD EPYC, Intel Xeon).", "r²SCAN single point in VASP, with Bader's charges by critic2 (144 atoms): 74 s on 32 vCPUs (AMD EPYC)."]}